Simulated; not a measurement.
{"formula": "Ti4SnC2P", "space_group": "P-6m2", "property": "Bader charges", "method": {"name": "r²SCAN, with Bader's analysis of the density", "program": "our DFT code", "known_error": "In our tests on over 100 crystals, our DFT code's and VASP's mean charges of an element differed by 0.01 e in the median, and by about 0.3 e at most, in perchlorates, where our DFT code's match a calculation with all the electrons."}, "notes": ["Sites are numbered by element in the order of the structure's list, and are given only where an element's atoms differ by 0.05 e or more.", "A Bader charge is not an oxidation state: in a salt it's usually smaller, and in an alloy it also counts how the atoms share the space.", "Our own script averages the atoms' charges, and gives any maximum of the density on a bond between two like atoms of a non-metal or metalloid to those atoms.", "Electrons between the atoms, as in an electride, count as an atom's unless the density has a maximum there.", "The values leave out spin–orbit coupling."], "values": {"mean_charges_e": {"Ti": 1.57, "Sn": -0.87, "C": -2.04, "P": -1.34}, "charges_of_unlike_sites_e": {"Ti1": 1.63, "Ti2": 1.51}, "mean_basin_volumes_Å3": {"Ti": 9.3, "Sn": 26.2, "C": 13.8, "P": 19.3}}, "structure": {"cell": {"a": 3.178, "c": 12.576}, "sites": [["Ti", "2g", 0, 0, 0.3652], ["Ti", "2h", "1/3", "2/3", 0.1847], ["Sn", "1a", 0, 0, 0], ["C", "2i", "2/3", "1/3", 0.2715], ["P", "1d", "1/3", "2/3", 0.5]], "relaxed_in": "r²SCAN", "starting_structure": "a calculated one from the Open Quantum Materials Database"}, "ground_state": {"method": "r²SCAN", "program": "our DFT code", "energy_above_hull_meV_per_atom": 22, "magnetic_order": "none"}, "run_times": {"this_property": ["Our DFT code, r²SCAN single point with Bader charges (8 atoms, 1,024 k-points): 22 s on 4 vCPUs (AMD EPYC)."]}}